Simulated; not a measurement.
{"formula": "K2Sn2O3", "space_group": "I2_13", "property": "Seebeck coefficient against doping and temperature", "of": {"carriers": "holes"}, "method": {"name": "Boltzmann equation at a constant relaxation time, on r²SCAN's bands with spin–orbit coupling", "program": "The DFT code and BoltzTraP2 26.3.1", "known_error": "In our only tests with gaps over 1 eV in r²SCAN, on three oxides and TiCoSb, whose gaps reach 2.2 eV, it fell short of all 14 measured coefficients, typically by a third."}, "notes": ["BoltzTraP2 interpolated the bands from 109 k-points that symmetry leaves distinct, and misses further points near the edges by about 1 meV.", "Each mass is that of one parabolic band with as many holes and the same conductivity or Seebeck coefficient.", "While one sign of carrier conducts, the coefficient depends on how the relaxation time changes with energy, and not on its length. The second set of values has scattering in proportion to the density of states, which in doped crystals missed measurements by more, nearly always falling short, and sometimes had the wrong sign.", "The highest power factor is sought among the dopings of 10¹⁷ to 10²¹ per cm³ that give the coefficient the carriers' own sign, and leave the Fermi level within 0.5 eV of the gap.", "Doping only moves the Fermi level in the static crystal's bands, which is crude at 10²¹ per cm³. Phonon drag and polarons are left out, and whether the crystal can be so doped or so heated isn't calculated.", "The remaining notes are on the crystal's structure and ground state.", "The gap in r²SCAN is typically 20 to 30% too narrow, by our tests."], "caution": "Some of these results are doubtful; see the notes after them.", "values": {"net_doping_per_cm3": [1e+18, 1e+19, 1e+20, 1e+21], "seebeck_coefficient_microvolt_per_K": {"300 K": [321, 143, 41, null], "600 K": [415, 224, 81, null], "900 K": [473, 279, 117, null]}, "seebeck_coefficient_with_scattering_by_density_of_states_microvolt_per_K": {"300 K": [269, 100, 16, null], "600 K": [357, 170, 37, null], "900 K": [410, 217, 60, null]}, "conductivity_over_relaxation_time_1e18_per_ohm_m_s": {"300 K": [0.1, 0.98, 7.8, null], "600 K": [0.093, 0.91, 7.6, null], "900 K": [0.085, 0.84, 7.2, null]}, "undoped_seebeck_coefficient_microvolt_per_K": {"900 K": 403}, "undoped_seebeck_coefficient_with_scattering_by_density_of_states_microvolt_per_K": {"900 K": 766}, "undoped_conductivity_over_relaxation_time_1e18_per_ohm_m_s": {"900 K": 0.00087}, "undoped_carriers_of_each_sign_per_cm3": {"900 K": 7700000000000000.0}, "fermi_level_below_the_valence_band_top_eV": {"300 K": [-0.03, 0.05, 0.25, null], "600 K": [-0.12, 0.01, 0.24, null], "900 K": [-0.23, -0.04, 0.22, null]}, "conductivity_mass_in_electron_masses": {"300 K": [0.28, 0.29, 0.36, null], "600 K": [0.3, 0.31, 0.37, null], "900 K": [0.33, 0.34, 0.39, null]}, "seebeck_mass_in_electron_masses": {"300 K": [0.26, 0.27, 0.3, null], "600 K": [0.27, 0.27, 0.3, null], "900 K": [0.28, 0.29, 0.31, null]}, "highest_power_factor_over_relaxation_time_1e10_W_per_m_K2_s": {"300 K": 2.0, "600 K": 5.5, "900 K": 9.9}, "doping_at_that_power_factor_per_cm3": {"300 K": 1e+19, "600 K": 4e+19, "900 K": 7e+19}, "seebeck_coefficient_at_that_power_factor_microvolt_per_K": {"300 K": 136, "600 K": 135, "900 K": 134}, "gap_of_these_bands_eV": 1.4}, "structure": {"cell": {"a": 8.362}, "sites": [["K", "8a", 0.0093, 0.0093, 0.0093], ["Sn", "8a", 0.2449, 0.2449, 0.2449], ["O", "12b", 0.2668, 0, 0.25]], "relaxed_in": "r²SCAN", "starting_structure": "a calculated one from the Materials Project"}, "ground_state": {"method": "r²SCAN", "program": "dft", "energy_above_hull_meV_per_atom": 0, "magnetic_order": "none"}, "notes_on_the_results": {"notes": ["The bands have a gap of 1.40 eV, against a gap of 1.50 eV without spin–orbit coupling.", "Within 0.3 eV of their top, the valence bands have maxima at H (one valley). Valleys with a barrier of under 15 meV between them count as one.", "The undoped values hang on the gap, and the coefficient above all on the assumption that electrons and holes have the same relaxation time. At 900 K they hold only for a perfect crystal, since a real one's defects can outnumber so few carriers. At 300 and 600 K the gap is too wide for the sums to give them.", "A null Seebeck coefficient at one doping is where the Fermi level would lie over 0.5 eV beyond the gap, which wasn't calculated."]}, "run_times": {"this_property": ["r²SCAN+SOC single point with band energies, 3 runs (14 atoms, 32 k-points): from 15 s (bands at 11 k-points) to 65 s (bands at 61 k-points) on 16 vCPUs (Intel Xeon), summing to 2.1 min.", "r²SCAN+SOC single point with band energies (14 atoms, 32 k-points, bands at 2 k-points): 37 s on 4 vCPUs (Intel Xeon).", "BoltzTraP2, band interpolation and Boltzmann transport (14 atoms, 12 bands, 109 irreducible k-points): 5 s on 4 vCPUs (AMD EPYC).", "BoltzTraP2, band interpolation and search for valleys (14 atoms, 12 bands, 109 irreducible k-points): 5 s on 4 vCPUs (AMD EPYC).", "Together these used 36 vCPU-minutes."]}}